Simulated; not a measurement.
{"formula": "V2NiAl", "space_group": "P4/mmm", "property": "magnetic ordering temperature, exchange couplings and magnons", "method": {"name": "r²SCAN linear response, with a classical Monte Carlo", "program": "The DFT code and UppASD 6.0.2"}, "notes": ["The spins are turned slightly, with all the electrons free to relax, and the energy is mapped on E = −Σ J e·e over pairs of unit vectors, so a positive J favours parallel spins.", "The Curie–Weiss temperature is much rougher than an ordering temperature, and can have the wrong sign where couplings compete.", "A coupling's neighbours are the number of such pairs that an atom of its first site has, on average.", "The remaining notes are on the crystal's structure and ground state.", "r²SCAN can give a metal moments that are too large, or that the real one lacks, and can choose the wrong order."], "caution": "Some of these results are doubtful; see the notes after them.", "values": {"neel_temperature_K": 238, "mean_field_temperature_K": 534, "curie_weiss_temperature_K": -471, "model_keeps_the_order": true, "magnon_bandwidth_meV": 210, "mean_spins_with_what_they_induce_μB": {"V": 1.42}, "chief_couplings": [{"pair": "V–V", "distance_Å": 2.49, "neighbours": 4, "spins": "opposed", "J_meV": -36.5}, {"pair": "V–V", "distance_Å": 3.52, "neighbours": 2, "spins": "parallel", "J_meV": -3.8}, {"pair": "V–V", "distance_Å": 3.52, "neighbours": 2, "spins": "parallel", "J_meV": 1.5}, {"pair": "V–V", "distance_Å": 4.18, "neighbours": 2, "spins": "opposed", "J_meV": 6.3}, {"pair": "V–V", "distance_Å": 4.86, "neighbours": 8, "spins": "parallel", "J_meV": 3.0}, {"pair": "V–V", "distance_Å": 5.46, "neighbours": 4, "spins": "opposed", "J_meV": 4.5}, {"pair": "V–V", "distance_Å": 5.46, "neighbours": 4, "spins": "opposed", "J_meV": -2.3}, {"pair": "V–V", "distance_Å": 7.86, "neighbours": 4, "spins": "parallel", "J_meV": 1.5}, {"pair": "V–V", "distance_Å": 7.86, "neighbours": 4, "spins": "parallel", "J_meV": -1.3}, {"pair": "V–V", "distance_Å": 9.95, "neighbours": 4, "spins": "parallel", "J_meV": -2.3}]}, "structure": {"cell": {"a": 3.516, "c": 4.176}, "sites": [["V", "2e", 0, 0.5, 0.5], ["Ni", "1a", 0, 0, 0], ["Al", "1c", 0.5, 0.5, 0]], "relaxed_in": "r²SCAN", "starting_structure": "a calculated one from the Alexandria database"}, "ground_state": {"method": "r²SCAN", "program": "dft", "energy_above_hull_meV_per_atom": 72, "magnetic_order": "antiferromagnetic"}, "notes_on_the_results": {"notes": ["The state that began with all its spins parallel has lost its moments, and lies 40 meV per spin above this order in r²SCAN, which is far less than parallel spins do in the model. So its spins don't follow the model, and none of these values can be relied on.", "In this calculation it is a metal.", "All of one atom's couplings add up to: V +138 meV. In such a sum each counts as positive where it favours this order. The model fades them out between 12 and 24 Å, and each sum is of the faded ones, though the chief couplings are given whole. In the model, parallel spins lie 130 meV per spin above this order, with the structure held.", "In the model this order is stable against every small turn, so no spiral, canting or other order lies lower.", "The order's stiffness depends on distant couplings, which fade out of the model between 12 and 24 Å, so the Monte Carlo's figure is rough. Couplings that oppose this order cancel 39% of those that favour it. The Monte Carlo's figure is sensitive to errors in that share.", "The magnons are from linear spin-wave theory without anisotropy, and long waves travel at 22 km/s. But the long waves depend too much on distant couplings for that to be given as a value. The higher magnons would be broadened by the electrons' spin flips.", "The response is on a k-mesh of 1,000 points, with a smearing of 0.1 eV.", "A metal's distant couplings converge slowly. In our test on 142 metals of up to 16 atoms, by the force theorem, a k-mesh 1.5 times as fine, with the couplings faded out by 36 Å, changed the mean-field temperature by a median 1%. It changed those stiffnesses and magnon speeds that we would give as values by a median 3%, and one in ten by over 14%, and it reversed the order's stability against small turns in 9 of the metals."]}, "run_times": {"this_property": ["r²SCAN single point (8 atoms, 144 k-points, spin-polarised, light settings): 9 s on 4 vCPUs (AMD EPYC).", "r²SCAN single point with exchange couplings (8 atoms, 1,000 k-points, spin-polarised): 10 min on 8 vCPUs (Intel Xeon).", "UppASD, classical Heisenberg Monte Carlo temperature scan with the model's ground state and spin waves (4 spins and 4,476 couplings per cell, supercells of some thousands of spins): 7.7 min on 4 vCPUs (Intel Xeon).", "Together these used 1.9 vCPU-hours."]}}